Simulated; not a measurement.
{"formula": "MnPd3Au12", "space_group": "P4/mmm", "property": "relaxed structure and formation energy", "method": {"name": "r²SCAN", "program": "dft", "known_error": "On magnetic metals in our tests, it missed measured formation enthalpies by 0.08 eV per atom and volumes by 2% on average. Its competing phases and elements may have used any of our builds. Put on one zero, their energies agreed within 0.13 meV per atom in nine of ten, but about one magnetic run in fifty ended in another state."}, "notes": ["A learned potential took the relaxation's first steps, and DFT finished it. No distortion of lower symmetry was looked for, except any that an order of spins or orbitals brings, so the crystal may be unstable against one.", "The values with spin–orbit coupling rest on a further run, with no atom moved and the spins started along c. All the others leave it out.", "The hull is built from a list of measured and predicted phases of these elements, in the same method. Most of those were relaxed by a learned potential and then loosely by DFT, which in a few left the potential's cell as it was.", "In our tests the cohesive energies of 22 transition metals missed by 0.4 eV per atom on average, and a compound carries its elements' errors in proportion.", "The states at the Fermi level are averaged over about 0.1 eV.", "A label such as Pd1 counts that element's sites, in the structure's order.", "The formation energy is relative to antiferromagnetic δ-Mn (lower in r²SCAN than its usual form), fcc Pd (ferromagnetic in r²SCAN, unlike the real metal; the moments lower that metal by about 10 meV per Pd atom) and fcc Au.", "Our list of phases has no other structure of this formula, so none was compared.", "r²SCAN can give a metal moments that are too large, or that the real one lacks, and can choose the wrong order."], "caution": "Some of these results are doubtful; see the notes after them.", "structure": {"cell": {"a": 4.082, "c": 16.204}, "sites": [["Mn", "1a", 0, 0, 0], ["Pd", "1b", 0, 0, 0.5], ["Pd", "2g", 0, 0, 0.2505], ["Au", "1c", 0.5, 0.5, 0], ["Au", "1d", 0.5, 0.5, 0.5], ["Au", "2h", 0.5, 0.5, 0.2504], ["Au", "4i", 0, 0.5, 0.1245], ["Au", "4i", 0, 0.5, 0.3753]], "relaxed_in": "r²SCAN", "before_relaxation": {"source": "a calculated one from the Alexandria database", "space_group": "P4/mmm", "cell": {"a": 4.129, "c": 16.241}, "sites": [["Mn", "1a", 0, 0, 0], ["Pd", "1b", 0, 0, 0.5], ["Pd", "2g", 0, 0, 0.2499], ["Au", "1c", 0.5, 0.5, 0], ["Au", "1d", 0.5, 0.5, 0.5], ["Au", "2h", 0.5, 0.5, 0.2499], ["Au", "4i", 0, 0.5, 0.1237], ["Au", "4i", 0, 0.5, 0.375]]}}, "values": {"formation_energy_eV_per_atom": -0.119, "energy_above_hull_meV_per_atom": 21, "cohesive_energy_eV_per_atom": 3.66, "band_gap_eV": 0.0, "states_at_fermi_level_per_eV_per_atom": 0.35, "unenhanced_sommerfeld_coefficient_mJ_per_K2_per_mol_of_atoms": 0.83, "density_g_per_cm3": 16.84, "volume_Å3_per_atom": 16.87, "magnetic_order": "antiferromagnetic", "kind_of_order_is_decided_in_this_method": false, "net_moment_μB_per_formula_unit": 0.0, "formation_energy_with_spin_orbit_eV_per_atom": -0.128, "band_gap_with_spin_orbit_eV": 0.0, "states_at_fermi_level_with_spin_orbit_per_eV_per_atom": 0.35, "dimensions_of_bonding": 3, "is_polar": false, "nearest_neighbours_Å": {"Au–Au": 2.87, "Mn–Au": 2.87, "Pd–Au": 2.87}, "neighbours": {"Mn": "12 Au (8 at 2.87 and 4 at 2.89 Å) [cuboctahedron]", "Pd1 and Pd2": "12 Au at 2.87 to 2.89 Å [cuboctahedron]", "Au1": "8 Au at 2.87 Å and 4 Mn at 2.89 Å [cuboctahedron]", "Au2, Au3 and Au5": "8 Au at 2.87 to 2.89 Å and 4 Pd at 2.87 to 2.89 Å [cuboctahedron]", "Au4": "2 Mn at 2.87 Å, 8 Au (2 at 2.87 and 6 at 2.89 Å) and 2 Pd at 2.89 Å [cuboctahedron]"}, "lowest_mixture_of_other_formulas": [{"formula": "MnPd2Au5", "space_group": "Pbam", "share_of_atoms": 0.5, "formation_energy_eV_per_atom": -0.232, "structure_is_from": "OQMD"}, {"formula": "PdAu8", "space_group": "I4/mmm", "share_of_atoms": 0.375, "formation_energy_eV_per_atom": -0.044, "structure_is_from": "OQMD"}, {"formula": "PdAu5", "space_group": "Cmmm", "share_of_atoms": 0.125, "formation_energy_eV_per_atom": -0.064, "structure_is_from": "Alexandria"}], "energy_above_that_mixture_meV_per_atom": 21}, "notes_on_the_results": {"notes": ["The magnetic order is undecided, since the lowest states are too close to rank with confidence."]}, "run_times": {"relaxation_and_ground_state": ["The learned potential PET-OMat, first guess at the structure, which DFT may not use (16 atoms): 12 s on 4 vCPUs (AMD EPYC).", "r²SCAN single point, 2 runs (16 atoms, spin-polarised): 27 s (32 k-points) and 60 s (144 k-points, light settings) on 4 vCPUs (Intel Xeon).", "r²SCAN single point, 10 runs (spin-polarised): from 19 s (16 atoms, 256 k-points, light settings) to 7.0 min (64 atoms, 192 k-points) on 16 vCPUs (Intel Xeon), summing to 17 min.", "r²SCAN relaxation (16 atoms, 243 k-points, spin-polarised, 6 steps): 26 s on 16 vCPUs (Intel Xeon).", "r²SCAN single point with band energies (64 atoms, 192 k-points, bands at 78 k-points, spin-polarised): 22 min on 16 vCPUs (Intel Xeon).", "r²SCAN single point with density of states (64 atoms, 24 k-points, 192-point k-mesh for the density of states, spin-polarised): 6.2 min on 16 vCPUs (Intel Xeon).", "r²SCAN+SOC single point with density of states (64 atoms, 24 k-points, 192-point k-mesh for the density of states): 25 min on 16 vCPUs (Intel Xeon).", "Together these used 19 vCPU-hours."]}}